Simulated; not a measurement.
{"formula": "La2Mg4RuCu", "space_group": "Amm2", "property": "orbital make-up of the electronic states", "method": {"name": "r²SCAN, with Löwdin's projections of the states", "program": "our DFT code", "known_error": "In our tests on 61 crystals, our DFT code and VASP agreed within 0.05 eV on a centre and 1 point on a share nine times in ten, but another choice of orbitals often changes a share by 10 to 60% of itself, and typically moves a centre by 0.1 eV, or by 0.3 for an early metal's d and 0.7 for a metal's p."}, "notes": ["Our DFT code projects the states on free atoms' orbitals, made orthogonal by Löwdin's method, and our own script averages over energy, so counts and shares are approximate.", "A shell's centre is the mean energy of the middle 80% of its filled states, over all its element's atoms, and its marks are the means around their 10% and 90% points. Its count includes its share of the bonds, so a formally empty shell has one too.", "Energies are from the Fermi level, and states are counted down to −12 eV, or −17 for La 5d. A shell may have gaps between its marks, so its centre is a mean and needn't be a level. Weight in a distant band can pull a mark far out, and the centre too.", "Densities of states are of both spins, and are converged to about 5%, except beside narrow peaks and in dips. Those at the Fermi level are averaged over about 0.1 eV, so beside a steep edge they take in its tail.", "The d shell of La is wide enough to take in part of the neighbours' states, so its weight in the filled states and at the Fermi level can be too high.", "The f shell of La is empty in the free atom, so its count is mixed in from other states, and its weight in the filled states and at the Fermi level depends much on the projection."], "caution": "Some of these results are doubtful; see the notes after them.", "structure": {"cell": {"a": 8.088, "b": 4.509, "c": 10.247}, "sites": [["La", "2a", 0, 0, 0], ["La", "2b", 0.5, 0, 0.1005], ["Mg", "4c", 0.1957, 0, 0.7007], ["Mg", "4c", 0.3008, 0, 0.385], ["Ru", "2a", 0, 0, 0.2327], ["Cu", "2b", 0.5, 0, 0.815]], "relaxed_in": "r²SCAN", "starting_structure": "a calculated one from the Open Quantum Materials Database"}, "values": {"filled_shells": {"La 5d": {"electrons_per_atom": 2.8, "centre_eV": -1.71, "lower_mark_eV": -3.6, "upper_mark_eV": -0.2}, "La 4f": {"electrons_per_atom": 0.2, "centre_eV": -1.34, "lower_mark_eV": -2.8, "upper_mark_eV": -0.2}, "Ru 4d": {"electrons_per_atom": 7.8, "centre_eV": -1.83, "lower_mark_eV": -2.8, "upper_mark_eV": -0.7}, "Cu 3d": {"electrons_per_atom": 9.8, "centre_eV": -3.18, "lower_mark_eV": -3.5, "upper_mark_eV": -2.8}}, "states_at_the_fermi_level_per_eV_per_atom": 0.72, "mean_states_per_eV_per_atom_in_ranges_from_the_fermi_level": {"−1.5 to 0 eV": 0.63, "−0.3 to 0 eV": 0.74, "0 to 0.3 eV": 0.53, "0 to 1.5 eV": 0.6}, "shares_at_the_fermi_level_percent": {"La 5d": 40, "Ru 4d": 11, "La 4f": 4, "Cu 3d": 1, "the rest": 43}, "states_at_the_fermi_level_per_eV_per_atom_of_its_element": {"La 5d": 1.15, "La 4f": 0.12, "Ru 4d": 0.66, "Cu 3d": 0.075}}, "ground_state": {"method": "r²SCAN", "program": "our DFT code", "energy_above_hull_meV_per_atom": 4, "magnetic_order": "none"}, "notes_on_the_results": {"notes": ["Within 1.5 eV of the Fermi level the density of states, per eV and atom and averaged over about 0.1 eV, is highest (0.94) at the upper end of that range. Within 1.5 eV of the Fermi level it is lowest (0.38) at −1.35 eV.", "The rest of the states lies in shells that aren't named, such as most elements' outer s, or in no orbital, as between the atoms. At the Fermi level it is so large that the named shells are a poor description. Most metals' empty p shells aren't projected on, so their neighbours' counts and shares take in part of that weight.", "The remaining notes are on the crystal's structure and ground state.", "The crystal's relaxation moved far from the starting structure."]}, "run_times": {"this_property": ["Our DFT code, r²SCAN single point with density of states (8 atoms, 405 k-points, 2,048-point k-mesh for the density of states): 40 s on 16 vCPUs (AMD EPYC)."]}}